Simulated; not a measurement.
{"material": "amorphous As₅₀S₅₀", "nominal_atomic_percent": {"As": 50.0, "S": 50.0}, "how_its_cells_were_made": "A learned potential (a NEP) cooled 6 melts of about 100 atoms (starting temperature 1200 K) at 0.7 K/ps, under 0.3 GPa, and another, PET-MAD, annealed them. VASP, in r²SCAN+rVV10 without spin, then relaxed each glass's atoms and volume at 0 K. The melts were cooled under a load, which was chosen to bring six trial glasses near their measured densities. So fast a quench leaves more disorder than a real glass has, and the composition may really crystallise or unmix.", "cell": "Number 1 of 6. One cell's values scatter about the glass's.", "atoms_in_the_cell": {"As": 50, "S": 50}, "structure": {"method": "A learned potential's quench, last relaxed in r²SCAN+rVV10 by our DFT code.", "cubic_cell_side_angstrom": 13.763, "positions_angstrom": {"As": [[5.5, 3.42, 9.85], [4.65, 0.78, 5.07], [3.33, 10.51, 4.83], [6.14, 9.55, 2.95], [5.97, 2.23, 0.55], [10.82, 10.53, 11.51], [4.98, 7.25, 2.69], [6.61, 0.44, 3.45], [6.48, 6.43, 10.32], [9.09, 8.21, 1.47], [4.49, 7.09, 5.14], [10.92, 12.9, 1.17], [9.89, 6.86, 5.42], [2.91, 9.97, 0.3], [2.01, 11.12, 12.06], [9.29, 11.7, 9.91], [0.03, 12.06, 13.21], [12.65, 0.02, 2.9], [0.94, 7.65, 12.62], [3.18, 5.13, 7.88], [10.45, 11.38, 4.11], [2.0, 9.73, 6.8], [2.97, 3.24, 13.34], [5.16, 9.9, 12.83], [6.93, 0.35, 11.65], [9.46, 7.79, 9.79], [11.67, 4.27, 4.1], [6.47, 1.44, 6.65], [8.66, 9.5, 12.37], [6.54, 5.59, 5.14], [11.37, 2.77, 0.67], [2.07, 13.41, 6.96], [11.98, 2.17, 11.47], [1.91, 13.2, 2.13], [10.09, 2.65, 8.35], [12.44, 2.5, 5.79], [7.83, 9.69, 10.01], [12.37, 7.94, 1.64], [13.7, 0.18, 8.18], [1.06, 7.34, 9.06], [12.05, 9.03, 7.0], [11.09, 4.52, 11.37], [1.97, 2.81, 3.92], [1.86, 5.61, 1.45], [0.98, 8.08, 5.15], [4.6, 0.08, 9.05], [0.51, 11.59, 6.22], [0.97, 0.42, 10.43], [5.46, 9.36, 5.36], [4.3, 7.18, 11.29]], "S": [[6.26, 4.61, 11.67], [3.24, 12.14, 8.46], [3.37, 7.27, 8.72], [5.06, 12.94, 11.08], [0.6, 9.5, 11.33], [9.88, 4.1, 13.3], [6.53, 13.33, 7.97], [3.82, 1.82, 1.18], [11.37, 6.89, 7.21], [3.85, 5.15, 0.47], [9.44, 4.22, 9.81], [11.41, 8.91, 10.08], [4.33, 9.4, 10.77], [0.95, 2.81, 5.98], [9.2, 7.34, 12.01], [2.18, 9.05, 3.47], [10.89, 9.61, 1.14], [0.96, 0.23, 0.2], [0.92, 5.46, 7.79], [13.0, 13.02, 11.33], [9.19, 12.51, 2.57], [9.74, 4.6, 5.23], [11.58, 13.25, 4.76], [5.72, 7.75, 13.15], [0.97, 3.73, 0.51], [1.86, 5.07, 3.66], [6.15, 5.07, 8.44], [6.92, 2.49, 2.56], [12.68, 9.04, 4.77], [12.64, 7.01, 13.33], [0.27, 2.58, 10.64], [10.61, 2.72, 2.82], [10.05, 1.0, 0.23], [8.29, 9.03, 3.44], [8.53, 12.52, 11.9], [13.21, 11.73, 8.26], [0.76, 6.13, 10.94], [0.19, 11.86, 2.72], [12.04, 3.62, 7.71], [9.8, 9.57, 6.75], [10.61, 6.63, 2.21], [10.79, 1.12, 9.86], [6.59, 0.09, 0.11], [7.8, 7.06, 6.34], [4.04, 2.94, 4.84], [8.05, 0.74, 5.18], [3.56, 11.82, 1.46], [6.82, 5.96, 2.89], [3.25, 3.85, 9.78], [9.38, 11.48, 6.15]]}}, "density": {"method": "The volume that VASP's r²SCAN+rVV10 gave after the learned potential's quench.", "known_error": "It was about 4% under the measured density in 32 chalcogenide glasses and films.", "g_per_cm3": 3.41}, "thermal_conductivity": {"method": "Calculated by the harmonic theory of Allen and Feldman, in r²SCAN+rVV10 without spin, by our plane-wave PAW DFT code. That relaxed the cell's atoms again at its volume, to 0.003 eV/Å, and found its force constants by perturbation theory, at 300 eV and Γ. They were interpolated to 4×4×4 wavevectors, with the long-ranged forces of the Born charges. A mode's diffusivity sums its couplings to the others by the heat flux, and we gave that sum's delta function a Gaussian's standard deviation of 0.55 meV, which is four spacings of the lower half of the modes. The modes have Bose–Einstein statistics, and the structure is frozen at every temperature. Anharmonicity, the long free paths of sound waves, any electrons' heat and a film's interfaces are left out.", "known_error": "It usually reads low, and it failed its check on changes. For about 35 chalcogenide glasses and films at room temperature, it gave a median of about 0.75 of the measured value, and 0.6 to 1.15 for eight in ten. Most bulk selenides read about 0.7, as did Ge₂Sb₂Te₅, the best-measured film, while one laboratory's films and two Te-rich glasses mostly read high. It followed the changes among bulk Ge–Ga–Se glasses, but among like tellurides it did worse than assuming none. Other temperatures are unchecked, and many such glasses soften or crystallise below 600 K.", "cautions": ["Some of these results are doubtful; see the notes after them."], "at_300_k_w_per_m_k": 0.171, "along_x_y_and_z_at_300_k_w_per_m_k": [0.163, 0.145, 0.206], "by_temperature_w_per_m_k": {"100 K": 0.145, "150 K": 0.158, "200 K": 0.165, "250 K": 0.169, "300 K": 0.171, "400 K": 0.174, "500 K": 0.175, "600 K": 0.176}, "notes_on_the_results": {"cautions": ["In this cell, some interpolated modes away from Γ are imaginary, and are left out."]}}, "dielectric_response": {"method": "Perturbation theory in r²SCAN+rVV10 by our DFT code, on one shifted k-point, with the ions' part from the harmonic modes at Γ. One soft mode can dominate that part in a cell.", "known_error": "These weren't checked against measurements, and defect levels in a quenched cell's gap can inflate them. In 99 chalcogenide cells the electronic constant was a median 6% above that of a method in VASP, and the static one 9%.", "electronic_dielectric_constant": 7.01, "static_dielectric_constant": 9.12, "mean_born_charges_e": {"As": 1.24, "S": -1.24}}, "run_times": ["r²SCAN+rVV10 relaxation, perturbation theory with a field and Allen–Feldman sums in our DFT code (100 atoms): 655 s on 16 vCPUs (AMD EPYC)."]}